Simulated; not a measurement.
{"formula": "BaTe", "space_group": "P6_3/mmc", "property": "refractive index and optical absorption", "method": {"name": "r²SCAN+rVV10 by independent particles, moved to HSE06's gap, without excitons, local fields, phonons or spin–orbit coupling", "program": "dft", "known_error": "In our tests on 54 crystals with direct gaps over 1.2 eV, it missed the refractive index measured below the gap by 3% on average, while Abbe numbers were about a quarter too high, and absorption near the edge was often only half the measured."}, "notes": ["If p, d or f levels of Te form a band edge, spin–orbit coupling mixes them, which can brighten a weak or forbidden transition, though not one that parity forbids.", "The onsets share the error of HSE06's gap. In our tests on 150 semiconductors to which it gave 1 to 4 eV, HSE06 missed the measured gap by 0.3 eV on average, and was up to about 1 eV too narrow in ionic ones.", "The remaining notes are on the crystal's structure and ground state.", "The gap in r²SCAN+rVV10 is typically 20 to 30% too narrow, by our tests.", "With spin–orbit coupling a gap in r²SCAN+rVV10 is usually too narrow, so it needn't be nearer the real one than the gap without."], "caution": "Some of these results are doubtful; see the notes after them.", "values": {"refractive_index_at_long_wavelengths": 2.31, "electronic_permittivity": 5.35, "refractive_index_at_589_nm": 2.51, "refractive_index_at_589_nm_by_polarisation": {"across c": 2.5, "along c": 2.53}, "birefringence_at_long_wavelengths": 0.042, "birefringence_at_589_nm": 0.029, "abbe_number": null, "onset_of_direct_absorption_at_1_per_μm_eV": 2.8, "onset_above_band_gap_eV": 0.35, "onset_of_direct_absorption_at_10_per_μm_eV": 2.97, "direct_absorption_at_589_nm_per_μm": 0, "efficiency_of_an_ideal_solar_cell_0.5_μm_thick_by_direct_absorption_percent": 7.3}, "measured": ["Measured on BaTe (rock-salt, Fm-3m): electronic permittivity 5.66.", "Measured on BaTe (rock-salt, Fm-3m): electronic permittivity 5.3.", "Measured on BaTe (Fm-3m): refractive index 2.44 (at 589 nm).", "Measured on BaTe (cubic, Fm-3m): refractive index 2.44 (at 589 nm, 298 K)."], "structure": {"cell": {"a": 4.859, "c": 8.538}, "sites": [["Ba", "2a", 0, 0, 0], ["Te", "2c", "1/3", "2/3", 0.25]], "relaxed_in": "r²SCAN+rVV10", "starting_structure": "a calculated one from the Alexandria database"}, "ground_state": {"method": "r²SCAN+rVV10", "program": "dft", "energy_above_hull_meV_per_atom": 81, "magnetic_order": "none"}, "notes_on_the_results": {"notes": ["Every transition is moved up by 0.43 eV, which makes the least direct gap 2.53 eV, as in HSE06. The band gap in HSE06 is 2.45 eV, and without phonons nothing is absorbed between the two.", "The transition across r²SCAN+rVV10's least direct gap, at Γ, is weak: its Kane energy 2|p|²/m is 0.26 eV, as a mean over polarisations (0.39 across c and 0.00 along c). That is summed over the 2 transitions within about 0.03 eV of the lowest. The first transition at that point whose mean Kane energy is 1 eV or more lies 0.26 eV higher.", "The polarisations' onsets lie close together: their spread, from where one reaches 1 per μm to where all do, is 0.02 eV.", "Up to 10 eV, the mean ε₂, smoothed by 0.1 eV, has a peak of 9.3 at 6.3 eV.", "The mean index rises by 0.2160 from 656 to 486 nm, for an Abbe number of 7.0, which doesn't count, since the crystal absorbs at or near those wavelengths.", "Sunlight (AM1.5G) offers 6.9 mA/cm² above the band gap of 2.45 eV, of which a film 500 nm thick on a mirror, with no reflection at its front, absorbs 3.7 by direct transitions. With only the radiative loss of a perfect absorber with that gap, a film's efficiency would be 7.3%.", "Spin–orbit coupling, which is left out, narrows the least direct gap by 0.29 eV, and may move the onsets by as much. A solar cell's efficiency could be far from this one.", "The remaining notes are on the crystal's structure and ground state.", "The crystal lies 81 meV per atom above another structure of this formula, a measured one (COD 9008602) in space group Fm-3m."]}, "run_times": {"this_property": ["HSE06 single point with band energies (4 atoms, 75 k-points, bands at 3 k-points): 19 s on 16 vCPUs (Intel Xeon).", "r²SCAN+rVV10 single point with independent-particle optics (4 atoms, 144 k-points, 66 bands, k·p interpolation between the k-points): 26 s on 4 vCPUs (Intel Xeon).", "r²SCAN+rVV10 single point with independent-particle optics (4 atoms, 144 k-points, 1 k-point for the optics, 20 empty bands): 12 s on 4 vCPUs (Intel Xeon).", "Together these used 7.6 vCPU-minutes."]}}